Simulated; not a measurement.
{"material": "amorphous Si₉₀Y₁₀ oxynitride with 63% N", "family": "silicate glasses and oxynitrides", "design": {"base": "Si", "second": "Y", "second_percent": 10, "third": null, "third_percent": 0, "fourth": null, "fourth_percent": 0, "nitrogen": 63}, "nominal_atomic_percent": {"N": 37.63, "O": 22.1, "Si": 36.25, "Y": 4.03}, "method": "One cell of this glass, which learned potentials quenched from the melt and DFT then relaxed. One cell's values scatter about the glass's. Springs kept the hot anions from pairing. So fast a quench leaves more disorder than a real glass has, and the composition may really crystallise or unmix. VASP then calculated the cells in r²SCAN+rVV10 at one k-point, without spin. A learned potential proposes how the ions follow a strain or a field, and directions in which it slides are pinned. That can leave one cell's modulus a fifth too high. The moduli are Voigt's averages, an upper bound. Neighbours are counted within 1.32 times the cation's usual distance to its three nearest anions, and their means are over the cations. The mean bond length averages each kind of bond's median. The formation energy is from the elements' crystals and molecules, with no correction. The electrons' responses are plain r²SCAN's. The spectrum is of independent electrons on a finer mesh, with the empty bands raised by HSE06's shift. Tauc's line is fitted where α is 30,000 to 200,000 per cm, and no gap is given where it ends well below the cells' lowest transitions. The index is at 633 nm, from ε∞ in a finite field, with that spectrum's dispersion.", "check_against_measurements": {"summary": "Against measurements on dense films and bulk glasses of oxides and oxynitrides, this method's mean error, and its root-mean-square error in a change, were: density 1% low and 5% (45 cases); Young's modulus 18% low and 21% (29 cases); index 1% high and 3% (34 cases); dielectric constant κ 3% low and 37% (76 cases); Tauc gap 13% low and 23% (31 cases, and 1 with no value). Over amorphous materials of all sorts, they were 1% high and 2% for 50 bond lengths, and 1% high and 13% for 53 coordination numbers. No formation energy or thermal conductivity was compared.", "properties": {"density": {"bar": "met", "least_change_taken_as_resolved": "12%"}, "Young's modulus": {"bar": "missed, with an error in a change of 21% (23% among films), against a bar of 11% and 64% for predicting no change", "least_change_taken_as_resolved": "26%"}, "refractive index": {"bar": "missed, with an error in a change of 4.1% among films, against a bar of 3.5% and 19% for predicting no change", "least_change_taken_as_resolved": "7%"}, "dielectric constant κ": {"bar": "missed, with an error in a change of 37% (45% among films), against a bar of 15% and 90% for predicting no change", "least_change_taken_as_resolved": "45%"}, "Tauc gap": {"bar": "missed, with an error in a change of 23%, against a bar of 9% and 39% for predicting no change", "least_change_taken_as_resolved": "26%"}, "mean bond length": {"bar": "missed, with an error in a change of 2.7% among films, against a bar of 2% and 22% for predicting no change", "least_change_taken_as_resolved": "4%"}, "mean coordination number": {"bar": "missed, with an error in a change of 13% (15% among films), against a bar of 10% and 69% for predicting no change", "least_change_taken_as_resolved": "17%"}}}, "atoms_in_the_cell": {"N": 38, "O": 23, "Si": 37, "Y": 4}, "density_g_per_cm3": 3.102, "youngs_modulus_gpa": 177.818, "mean_coordination": 4.171, "mean_bond_length_angstrom": 1.799, "formation_energy_ev_per_atom": -1.822, "static_dielectric_constant": 7.888, "refractive_index": 1.883, "tauc_gap_ev": 4.809, "bulk_modulus_gpa": 117.865, "shear_modulus_gpa": 71.209, "electronic_dielectric_constant": 3.457, "hse06_gap_between_levels_at_gamma_ev": 4.255, "failures": [], "structure_from_the_learned_potential": {"cubic_cell_side_angstrom": 10.726, "positions_angstrom": {"N": [[4.407, 2.503, 5.374], [8.905, 4.46, 7.693], [9.68, 7.774, 1.193], [8.96, 9.829, 7.298], [5.815, 3.829, 8.236], [8.399, 7.723, 9.192], [5.599, 7.916, 9.282], [1.765, 3.56, 5.449], [7.631, 8.884, 3.24], [5.81, 10.599, 4.766], [1.94, 8.904, 2.634], [9.882, 6.975, 7.036], [3.162, 9.35, 5.383], [6.037, 1.87, 10.134], [9.601, 2.609, 5.564], [8.404, 3.544, 3.138], [9.965, 0.368, 9.62], [7.105, 6.18, 2.521], [8.228, 0.725, 3.816], [8.114, 1.807, 8.081], [1.218, 10.15, 7.731], [2.922, 6.202, 6.007], [0.028, 8.27, 9.154], [3.02, 3.266, 7.891], [10.164, 5.773, 9.789], [5.369, 7.732, 4.619], [1.584, 6.18, 0.864], [2.994, 0.378, 1.098], [2.105, 9.323, 10.419], [7.944, 6.643, 5.144], [0.226, 2.361, 7.949], [4.544, 10.386, 9.618], [0.996, 5.069, 7.624], [3.027, 8.137, 8.344], [5.808, 0.061, 1.767], [0.095, 5.356, 4.898], [6.836, 2.567, 5.277], [7.246, 10.232, 9.63]], "O": [[10.313, 4.548, 1.391], [1.991, 1.148, 9.501], [8.609, 10.308, 1.202], [5.399, 5.061, 5.499], [0.206, 2.893, 3.274], [6.814, 5.886, 10.451], [0.363, 10.713, 1.398], [4.843, 6.919, 1.371], [5.686, 1.205, 7.375], [4.259, 3.85, 10.452], [4.992, 6.802, 7.096], [3.424, 0.408, 3.511], [4.555, 2.357, 1.779], [5.135, 9.416, 7.02], [9.564, 2.053, 1.068], [3.627, 5.614, 8.859], [1.06, 10.418, 4.874], [1.281, 3.842, 10.033], [2.597, 1.108, 6.453], [6.678, 3.813, 1.097], [10.257, 7.926, 4.497], [5.694, 4.037, 3.326], [7.072, 8.256, 0.738]], "Si": [[1.526, 8.879, 8.867], [9.802, 0.525, 0.602], [4.246, 4.028, 8.823], [7.035, 7.292, 3.921], [7.045, 8.532, 9.761], [3.028, 0.096, 10.189], [4.645, 9.031, 8.514], [5.694, 1.355, 5.752], [0.16, 3.504, 4.786], [10.13, 5.559, 8.058], [4.226, 0.808, 2.132], [9.59, 6.657, 5.356], [9.785, 3.228, 2.153], [7.052, 4.438, 2.552], [5.979, 0.237, 10.571], [2.04, 10.368, 6.261], [1.514, 5.194, 5.974], [9.79, 7.358, 10.261], [6.366, 6.659, 1.033], [6.439, 2.257, 8.437], [2.416, 9.878, 3.91], [8.521, 0.191, 8.598], [0.577, 5.067, 0.145], [5.395, 3.008, 0.538], [0.61, 0.85, 8.665], [9.488, 8.35, 7.966], [3.43, 6.655, 7.61], [4.645, 6.453, 5.52], [1.392, 3.578, 8.427], [1.754, 9.91, 1.294], [5.561, 3.615, 4.851], [9.316, 2.862, 7.343], [6.86, 10.528, 3.286], [4.906, 9.258, 5.411], [8.405, 8.764, 1.67], [8.276, 2.325, 4.42], [2.978, 2.645, 6.257]], "Y": [[6.968, 5.794, 8.295], [0.554, 6.969, 2.643], [9.457, 9.942, 5.002], [3.343, 7.078, 10.715]]}}, "structure_relaxed_by_dft": {"cubic_cell_side_angstrom": 10.711, "positions_angstrom": {"N": [[4.406, 2.497, 5.37], [8.888, 4.465, 7.649], [9.659, 7.753, 1.195], [8.951, 9.825, 7.284], [5.804, 3.827, 8.224], [8.38, 7.714, 9.166], [5.568, 7.91, 9.295], [1.765, 3.544, 5.447], [7.616, 8.869, 3.236], [5.806, 10.581, 4.765], [1.937, 8.881, 2.628], [9.894, 6.978, 7.012], [3.15, 9.32, 5.381], [6.032, 1.871, 10.127], [9.597, 2.59, 5.556], [8.408, 3.543, 3.136], [9.94, 0.368, 9.61], [7.116, 6.174, 2.515], [8.224, 0.722, 3.794], [8.101, 1.811, 8.073], [1.198, 10.125, 7.72], [2.921, 6.196, 5.99], [0.023, 8.25, 9.151], [3.018, 3.253, 7.885], [10.127, 5.747, 9.771], [5.36, 7.718, 4.608], [1.58, 6.207, 0.814], [2.985, 0.399, 1.1], [2.095, 9.326, 10.41], [7.925, 6.627, 5.146], [0.215, 2.361, 7.939], [4.525, 10.387, 9.601], [1.006, 5.065, 7.62], [3.015, 8.134, 8.333], [5.791, 0.05, 1.763], [0.085, 5.328, 4.896], [6.838, 2.554, 5.268], [7.224, 10.216, 9.608]], "O": [[10.333, 4.566, 1.42], [1.979, 1.158, 9.474], [8.591, 10.295, 1.195], [5.4, 5.048, 5.518], [0.217, 2.857, 3.264], [6.799, 5.88, 10.417], [0.358, 10.707, 1.412], [4.842, 6.905, 1.394], [5.673, 1.203, 7.374], [4.251, 3.85, 10.445], [4.989, 6.801, 7.095], [3.415, 0.399, 3.511], [4.573, 2.357, 1.797], [5.139, 9.401, 7.01], [9.548, 2.068, 1.053], [3.621, 5.609, 8.847], [1.053, 10.408, 4.86], [1.276, 3.828, 10.025], [2.599, 1.093, 6.452], [6.675, 3.826, 1.096], [10.233, 7.907, 4.465], [5.702, 4.044, 3.336], [7.066, 8.234, 0.734]], "Si": [[1.513, 8.865, 8.867], [9.787, 0.533, 0.602], [4.236, 4.022, 8.814], [7.024, 7.284, 3.919], [7.028, 8.518, 9.745], [3.013, 0.114, 10.176], [4.637, 9.031, 8.505], [5.691, 1.348, 5.749], [0.172, 3.481, 4.775], [10.115, 5.553, 8.035], [4.219, 0.81, 2.135], [9.575, 6.639, 5.343], [9.785, 3.232, 2.148], [7.058, 4.437, 2.554], [5.963, 0.236, 10.559], [2.03, 10.345, 6.256], [1.51, 5.18, 5.967], [9.77, 7.336, 10.249], [6.364, 6.637, 1.031], [6.431, 2.259, 8.428], [2.41, 9.853, 3.908], [8.496, 0.191, 8.586], [0.574, 5.066, 0.132], [5.396, 3.01, 0.543], [0.594, 0.848, 8.648], [9.479, 8.344, 7.95], [3.415, 6.652, 7.6], [4.648, 6.442, 5.516], [1.389, 3.565, 8.418], [1.752, 9.908, 1.303], [5.564, 3.605, 4.857], [9.299, 2.86, 7.326], [6.848, 10.517, 3.278], [4.897, 9.242, 5.402], [8.394, 8.751, 1.674], [8.277, 2.313, 4.411], [2.979, 2.631, 6.252]], "Y": [[6.945, 5.787, 8.257], [0.556, 6.924, 2.623], [9.453, 9.928, 4.983], [3.363, 7.094, 10.699]]}}, "run_times": ["melt and quench on the learned potential PET-MAD-S 1.6, 6 runs (99 to 102 atoms): 4,426 to 4,807 s each on 4 vCPUs (AMD EPYC).", "r²SCAN+rVV10 relaxation in VASP, 6 runs (99 to 102 atoms): 264 to 382 s each on 16 vCPUs (AMD EPYC, Intel Xeon).", "r²SCAN response to a field in VASP, 4 runs (99 to 102 atoms): 745 to 1,126 s each on 16 vCPUs (AMD EPYC, Intel Xeon).", "r²SCAN+rVV10 force constants in VASP, 4 runs (99 to 102 atoms): 388 to 650 s each on 16 vCPUs (AMD EPYC, Intel Xeon).", "r²SCAN+rVV10 elastic constants in VASP, 6 runs (99 to 102 atoms): 512 to 782 s each on 16 vCPUs (AMD EPYC, Intel Xeon).", "HSE06 levels in VASP, 4 runs (99 to 102 atoms): 119 to 209 s each on 16 vCPUs (AMD EPYC).", "r²SCAN optical spectrum in VASP, 4 runs (99 to 102 atoms): 535 to 848 s each on 16 vCPUs (AMD EPYC, Intel Xeon)."]}